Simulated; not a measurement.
{"formula": "Ag2Zn", "space_group": "I4/mmm", "property": "relaxed structure and formation energy", "method": {"name": "r²SCAN", "program": "dft", "known_error": "On alloys and other crystals with few anions or none in our tests, it missed measured formation enthalpies by 0.05 eV per atom and volumes by 1.5% on average. Its competing phases and elements may have used one too. Put on one zero, their energies agreed within 0.13 meV per atom in nine of ten, but about one magnetic run in fifty ended in another state."}, "notes": ["A learned potential took the relaxation's first steps, and DFT finished it. No distortion of lower symmetry was looked for, except any that an order of spins or orbitals brings, so the crystal may be unstable against one.", "The hull is built from a list of measured and predicted phases of these elements, in the same method. Most of those were relaxed by a learned potential and then loosely by DFT, which in a few left the potential's cell as it was.", "In our tests the cohesive energies of 22 transition metals missed by 0.4 eV per atom on average, and a compound carries its elements' errors in proportion.", "The states at the Fermi level are averaged over about 0.1 eV.", "The formation energy is relative to fcc Ag and hcp Zn."], "values": {"formation_energy_eV_per_atom": -0.025, "energy_above_hull_meV_per_atom": 13, "cohesive_energy_eV_per_atom": 2.43, "band_gap_eV": 0.0, "states_at_fermi_level_per_eV_per_atom": 0.28, "unenhanced_sommerfeld_coefficient_mJ_per_K2_per_mol_of_atoms": 0.65, "density_g_per_cm3": 9.64, "volume_Å3_per_atom": 16.14, "magnetic_order": "none", "dimensions_of_bonding": 3, "is_polar": false, "nearest_neighbours_Å": {"Ag–Zn": 2.74}, "neighbours": {"Ag": "4 Zn at 2.74 Å and 8 Ag at 2.92 Å [cuboctahedron]", "Zn": "8 Ag at 2.74 Å and 4 Zn at 2.92 Å [cuboctahedron]"}, "lowest_mixture_of_other_formulas": [{"formula": "Ag6Zn7", "space_group": "R-3m", "share_of_atoms": 0.619, "formation_energy_eV_per_atom": -0.052, "structure_is_from": "Alexandria"}, {"formula": "Ag", "share_of_atoms": 0.381}], "energy_above_that_mixture_meV_per_atom": 7}, "structure": {"cell": {"a": 2.921, "c": 11.345}, "sites": [["Ag", "4e", 0, 0, 0.3412], ["Zn", "2a", 0, 0, 0]], "relaxed_in": "r²SCAN", "before_relaxation": {"source": "a calculated one, made by putting other elements into a structure from the Materials Project or the Crystallography Open Database and relaxing it with the learned potential PET-OMat", "space_group": "I4/mmm", "cell": {"a": 2.921, "c": 11.765}, "sites": [["Ag", "4e", 0, 0, 0.3406], ["Zn", "2a", 0, 0, 0]]}}, "notes_on_the_results": {"notes": ["The crystal lies 13 meV per atom above another structure of this formula, one from Alexandria in space group P-62m. That structure has a formation energy of −0.038 eV per atom and 16.1 Å³ per atom, and is listed with 9 atoms in its primitive cell. On its own mesh of k-points, that structure's gap is zero in r²SCAN.", "No lower state came from starting with parallel spins."]}, "run_times": {"relaxation_and_ground_state": ["The learned potential PET-MAD, first guess at the structure, which DFT may not use (3 atoms): 9 s on 4 vCPUs (Intel Xeon).", "r²SCAN single point, 4 runs (3 atoms): from 6 s (675 k-points, light settings) to 8 s (675 k-points, spin-polarised, light settings) on 4 vCPUs (AMD EPYC), summing to 28 s.", "r²SCAN relaxation (3 atoms, 800 k-points, 8 steps): 11 s on 4 vCPUs (AMD EPYC).", "r²SCAN relaxation (3 atoms, 4,096 k-points, 5 steps): 10 s on 16 vCPUs (AMD EPYC).", "r²SCAN single point with band energies (3 atoms, 1,125 k-points, bands at 351 k-points): 11 s on 4 vCPUs (AMD EPYC).", "Together these used 6.6 vCPU-minutes."]}}